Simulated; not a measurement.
{"formula": "LaRhC2", "space_group": "P4_1", "property": "surface energy and work function", "of": {"face": "(1 0 0)", "termination": "Rh2C3, with La2C at 0.76 Å beneath it as cut"}, "method": {"name": "r²SCAN on a slab", "program": "dft", "known_error": "In our r²SCAN tests, work functions were 0.2 eV too low on average and up to 0.7 (37 faces of 16 crystals), and five elements' mean surface energies within 21% of measurement; compounds' are untested."}, "notes": ["The surface stress is rough: in our test on one face of a metal, it went from 0.8 to 1.9 N/m with the mesh and the thickness.", "The slab is bare and stoichiometric. A learned potential (PET-OMat) chose its cut and starting positions, from which r²SCAN relaxed it. A reconstruction may have been missed, and no other thickness was tried."], "caution": "The crystal's structure or ground state is in some doubt; see the notes after the results.", "values": {"surface_energy_J_per_m2": 1.63, "work_function_eV": 3.95, "tensile_surface_stress_averaged_over_directions_N_per_m": -0.1, "outer_atoms_move_out_from_slab_middle_A": {"C": {"least": -0.18, "greatest": 0.26}, "Rh": {"least": -0.28, "greatest": 0.06}}}, "structure": {"cell": {"a": 3.981, "c": 15.32}, "sites": [["La", "4a", 0.1509, 0.1501, 0], ["Rh", "4a", 0.34, 0.3512, 0.5938], ["C", "4a", 0.1561, 0.6554, 0.1373], ["C", "4a", 0.3317, 0.3521, 0.4589]], "relaxed_in": "r²SCAN", "starting_structure": "a calculated one from the Materials Project", "slab": {"atoms": 48, "thickness_A": 11.9, "surface_cell": {"a": 3.98, "b": 15.32, "gamma": 90.0}}}, "ground_state": {"method": "r²SCAN", "program": "dft", "energy_above_hull_meV_per_atom": 0, "magnetic_order": "none"}, "notes_on_the_results": {"notes": ["The cut breaks 19.7 La–C (2.83 to 2.94 Å), 16.4 La–Rh (3.13 to 3.20 Å) and 6.6 Rh–C (2.11 to 2.15 Å) bonds per nm², for the two new faces together.", "Another cut of this face gives 1.69 J/m².", "The remaining notes are on the crystal's structure and ground state.", "The ground state's bands, in r²SCAN, touch or overlap only slightly, and that functional can close a real gap."]}, "run_times": {"this_property": ["The learned potential PET-OMat, first guess at the structure, which DFT may not use (16 atoms): 7 s on 4 vCPUs (Intel Xeon).", "The learned potential PET-OMat, screening and relaxations of candidate slabs, 4 runs (at most 112 atoms): from 45 s (1 face) to 14 min (12 faces) on 16 vCPUs, summing to 17 min.", "r²SCAN relaxation in a fixed cell, 5 runs (cell with vacuum): from 68 s (16 atoms, 100 k-points, 7 steps) to 3.9 min (64 atoms, 21 k-points, 7 steps) on 16 vCPUs (AMD EPYC), summing to 12 min.", "r²SCAN single point, 9 runs: from 36 s (16 atoms, 980 k-points) to 3.1 min (64 atoms, 40 k-points, cell with vacuum) on 16 vCPUs (AMD EPYC), summing to 15 min.", "r²SCAN single point with band energies (64 atoms, 40 k-points, bands at 22 k-points, cell with vacuum): 4.8 min on 16 vCPUs (AMD EPYC).", "Together these used 13 vCPU-hours.", "These runs were for 5 cuts of its faces together."]}}